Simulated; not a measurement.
{"formula": "Na2Ca3Cl8", "space_group": "C2/m", "property": "band gap", "method": {"name": "HSE06, without phonons or spin–orbit coupling, but for the values that name the coupling", "program": "dft"}, "notes": ["Coordinates of k are in the reciprocal axes of the conventional cell."], "values": {"band_gap_eV": 6.86, "gap_type": "direct", "valence_top_at": "Γ", "conduction_bottom_at": "Γ", "least_direct_gap_eV": 6.86, "band_gap_with_spin_orbit_eV": 6.85}, "structure": {"cell": {"a": 12.902, "b": 8.004, "c": 6.944, "beta": 96.79}, "sites": [["Na", "4i", 0.2881, 0, 0.9456], ["Ca", "2a", 0, 0, 0], ["Ca", "4h", 0, 0.2542, 0.5], ["Cl", "4i", 0.1135, 0, 0.3532], ["Cl", "4i", 0.3844, 0, 0.6274], ["Cl", "8j", 0.1233, 0.2306, 0.8511]], "relaxed_in": "r²SCAN+rVV10", "starting_structure": "a calculated one from the Alexandria database"}, "ground_state": {"method": "r²SCAN+rVV10", "program": "dft", "energy_above_hull_meV_per_atom": 34, "band_gap_eV": 6.13, "magnetic_order": "none"}, "notes_on_the_results": {"notes": ["The valence bands are as high at a point near k = (0, 0.28, 0), to within 0.01 eV.", "The gap with spin–orbit coupling is HSE06's, less the 0.01 eV that the coupling takes from the gap in r²SCAN on this structure."], "on_the_method": {"known_error": "In our tests on 19 halides to which it gave over 6 eV, HSE06 was 2 eV narrower than the measured gap on average."}}, "run_times": {"this_property": ["HSE06 single point with band energies (13 atoms, 18 k-points, bands at 6 k-points): 12 s on 16 vCPUs (AMD EPYC).", "r²SCAN single point (13 atoms, 30 k-points): 6 s on 4 vCPUs (AMD EPYC).", "r²SCAN single point (13 atoms, 135 k-points): 5 s on 16 vCPUs (AMD EPYC).", "r²SCAN single point with band energies (13 atoms, 30 k-points, bands at 77 k-points): 9 s on 16 vCPUs (AMD EPYC).", "r²SCAN single point with band energies, 2 runs (13 atoms, 30 k-points): 7 s (bands at 8 k-points) and 13 s (bands at 14 k-points) on 4 vCPUs.", "r²SCAN+SOC single point with band energies (13 atoms, 30 k-points, with a search for the band edges over many further k-points): 13 s on 16 vCPUs (AMD EPYC).", "Together these used 12 vCPU-minutes.", "Of these, the runs added for a study of the band edges with spin–orbit coupling (methods run: r²SCAN, r²SCAN+SOC) used 8.9 vCPU-minutes.", "A calculation may also rest on runs that weren't added for it."]}}